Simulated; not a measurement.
{"series": "Capture at the levels of Ge_Si–v_N in β-Si₃N₄", "what_changes": "the charge", "about": "These values are gathered from the members' own records, and the series may have further members that aren't given here. A pair of members is compared in the methods that have both. The methods disagree on it if two put it in opposite orders, each by more than any stated margin, and it's otherwise too close to tell if one is within that margin. Signs are counted likewise. A percentage is null where the mean size is within the margin. Agreement between methods doesn't show that they're right.", "quantities": [{"quantity": "the level above the valence band, in eV", "methods_and_checks": ["DFT, in supercells of 120 to 224 sites, with the screened hybrid HSE06, r²SCAN with 1/ε∞ of exact exchange (DD-r²SCAN), the middle-range hybrid HISS and plain r²SCAN. Each has its own band edges and its own curves, along the line between the two charges' minima. A small v is a vacancy. HSE06's levels passed their lab check, missing 55 measured ones, mostly in Si, Ge and GaN, by 0.13 eV on average (10% of the gap), while HISS's and r²SCAN's failed it. HSE06's differences within a host missed by 0.14 eV, nearly their own mean size, its only three in oxides were about 0.4 eV too shallow, and no gate oxide or silicon nitride was checked."], "members": [{"member": "(+3/+2)", "note": "It lies on site 1 of N's 2 kinds (3 Si at a mean 1.73 Å in the crystal). +2 is never the stable charge. Its own record has further notes. It's outside the gap in r²SCAN.", "HSE06": 0.58, "DD-r²SCAN": 1.04, "HISS": 1.08, "r²SCAN": -0.18}, {"member": "(0/-1)", "note": "It lies on site 1 of N's 2 kinds (3 Si at a mean 1.73 Å in the crystal). Its own record has further notes.", "HSE06": 2.98, "DD-r²SCAN": 3.64, "HISS": 3.56, "r²SCAN": 2.43}, {"member": "(-1/-2)", "note": "It lies on site 2 of N's 2 kinds (3 Si at a mean 1.74 Å in the crystal). Its own record has further notes.", "HSE06": 4.7, "DD-r²SCAN": 5.25, "HISS": 5.31, "r²SCAN": 3.99}], "agreement": {"margin": 0.03, "all methods": {"on_each_pair's_order": {"disagree": 0}}, "DD-r²SCAN against HSE06": {"on_each_member's_sign": {"disagree": 0}, "on_each_pair's_order": {"disagree": 0}, "mean_difference": 0.557, "mean_absolute_difference_as_percent_of_the_mean_size": 20.2, "mean_absolute_difference_in_changes_between_members_as_percent_of_their_mean_size": 4.9}, "HISS against HSE06": {"on_each_member's_sign": {"disagree": 0}, "on_each_pair's_order": {"disagree": 0}, "mean_difference": 0.563, "mean_absolute_difference_as_percent_of_the_mean_size": 20.5, "mean_absolute_difference_in_changes_between_members_as_percent_of_their_mean_size": 2.7}, "r²SCAN against HSE06": {"on_each_pair's_order": {"disagree": 0}, "mean_difference": -0.673, "mean_absolute_difference_as_percent_of_the_mean_size": 24.5, "mean_absolute_difference_in_changes_between_members_as_percent_of_their_mean_size": 5.1}}}, {"quantity": "the mean of the two charges' relaxation energies, in eV", "methods_and_checks": ["DFT, in supercells of 120 to 224 sites, with the screened hybrid HSE06, r²SCAN with 1/ε∞ of exact exchange (DD-r²SCAN), the middle-range hybrid HISS and plain r²SCAN. Each has its own band edges and its own curves, along the line between the two charges' minima. A small v is a vacancy. These missed their lab check: 20 in HSE06, mostly in GaN, were too large by 0.17 eV on average (53% of their mean), as an offset and not a factor, though changes within a host were good to 28%."], "members": [{"member": "(+3/+2)", "note": "It lies on site 1 of N's 2 kinds (3 Si at a mean 1.73 Å in the crystal). +2 is never the stable charge. Its own record has further notes. r²SCAN's rests on an extended curve.", "HSE06": 1.94, "DD-r²SCAN": 1.97, "HISS": 2.01, "r²SCAN": 1.8}, {"member": "(0/-1)", "note": "It lies on site 1 of N's 2 kinds (3 Si at a mean 1.73 Å in the crystal). Its own record has further notes.", "HSE06": 1.07, "HISS": 1.23, "r²SCAN": 1.04}, {"member": "(-1/-2)", "note": "It lies on site 2 of N's 2 kinds (3 Si at a mean 1.74 Å in the crystal). Its own record has further notes.", "HSE06": 0.98, "DD-r²SCAN": 1.04, "HISS": 1.06, "r²SCAN": 0.96}]}, {"quantity": "the classical barrier to capturing an electron, in eV, where the level is in the gap and the curves give one under 2.5", "methods_and_checks": ["DFT, in supercells of 120 to 224 sites, with the screened hybrid HSE06, r²SCAN with 1/ε∞ of exact exchange (DD-r²SCAN), the middle-range hybrid HISS and plain r²SCAN. Each has its own band edges and its own curves, along the line between the two charges' minima. A small v is a vacancy. These missed their lab check: half of 16 in HSE06 were 0.12 to 2.3 eV where the measured activation energy is under 0.09, so a high one doesn't show that the real capture is slow."], "members": [{"member": "(+3/+2)", "note": "It lies on site 1 of N's 2 kinds (3 Si at a mean 1.73 Å in the crystal). +2 is never the stable charge. Its own record has further notes. HSE06's is 1.1 to 2.0, by where the extension begins."}, {"member": "(0/-1)", "note": "It lies on site 1 of N's 2 kinds (3 Si at a mean 1.73 Å in the crystal). Its own record has further notes. DD-r²SCAN's rests on an extended curve."}, {"member": "(-1/-2)", "note": "It lies on site 2 of N's 2 kinds (3 Si at a mean 1.74 Å in the crystal). Its own record has further notes. HSE06's, DD-r²SCAN's, HISS's and r²SCAN's rest on an extended curve.", "HSE06": 0.01, "HISS": 0.03, "r²SCAN": 0.0}]}, {"quantity": "the classical barrier to capturing a hole, in eV, where the level is in the gap and the curves give one under 2.5", "methods_and_checks": ["DFT, in supercells of 120 to 224 sites, with the screened hybrid HSE06, r²SCAN with 1/ε∞ of exact exchange (DD-r²SCAN), the middle-range hybrid HISS and plain r²SCAN. Each has its own band edges and its own curves, along the line between the two charges' minima. A small v is a vacancy. These missed their lab check: half of 16 in HSE06 were 0.12 to 2.3 eV where the measured activation energy is under 0.09, so a high one doesn't show that the real capture is slow."], "members": [{"member": "(+3/+2)", "note": "It lies on site 1 of N's 2 kinds (3 Si at a mean 1.73 Å in the crystal). +2 is never the stable charge. Its own record has further notes.", "DD-r²SCAN": 0.08, "HISS": 0.09}, {"member": "(0/-1)", "note": "It lies on site 1 of N's 2 kinds (3 Si at a mean 1.73 Å in the crystal). Its own record has further notes. HSE06's rests on an extended curve."}, {"member": "(-1/-2)", "note": "It lies on site 2 of N's 2 kinds (3 Si at a mean 1.74 Å in the crystal). Its own record has further notes. HSE06's is over 2.5."}]}]}